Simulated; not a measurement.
{"formula": "Sr2CuTeO6", "space_group": "I4/m", "property": "surface energy and band edges", "of": {"face": "(1 0 1)", "termination": "half a plane of Cu, with O at 0.92 Å beneath it as cut"}, "method": {"name": "r²SCAN on a slab", "program": "dft"}, "notes": ["The cut leaves half of one plane on each side, and a face that ends in a whole plane can have very different values.", "The cut breaks 21.9 Sr–O (2.63 to 3.14 Å) and 10.9 Cu–O (1.97 to 2.36 Å) bonds per nm², for the two new faces together.", "The slab is bare and stoichiometric. A learned potential (PET-OMat) chose its cut and starting positions, from which r²SCAN relaxed it.", "The values leave out spin–orbit coupling.", "The remaining notes are on the crystal's structure and ground state.", "r²SCAN can choose the wrong magnetic order, or give one to a crystal that really has none."], "caution": "Some of these results are doubtful; see the notes after them.", "structure": {"cell": {"a": 5.415, "c": 8.564}, "sites": [["Sr", "4d", 0, 0.5, 0.25], ["Cu", "2a", 0, 0, 0], ["Te", "2b", 0, 0, 0.5], ["O", "4e", 0, 0, 0.2762], ["O", "8h", 0.2017, 0.3025, 0]], "relaxed_in": "r²SCAN", "starting_structure": "a measured one from the Crystallography Open Database", "slab": {"atoms": 60, "thickness_A": 13.7, "surface_cell": {"a": 5.74, "b": 9.57, "gamma": 93.8}}}, "values": {"surface_energy_J_per_m2": null, "ionisation_energy_eV": null, "electron_affinity_eV": null}, "ground_state": {"method": "r²SCAN", "program": "dft", "energy_above_hull_meV_per_atom": 0, "magnetic_order": "antiferromagnetic"}, "notes_on_the_results": {"notes": ["More than 3.5 Å below the face, neighbouring atoms move 0.5 Å against each other as the slab relaxes, so it may no longer be a piece of this crystal. So its figures are unreliable, and none is given as a value.", "The remaining notes are on the crystal's structure and ground state.", "Without a U, the gap in r²SCAN of a compound with moments on an open d shell can be several times too narrow."], "on_the_method": {"known_error": "None applies, since it gives no value."}}, "run_times": {"this_property": ["The learned potential PET-OMat, first guess at the structure, which DFT may not use (20 atoms): 12 s on 4 vCPUs (AMD EPYC).", "The learned potential PET-OMat, screening and relaxations of candidate slabs, 4 runs: from 92 s (at most 96 atoms, 1 face) to 12 min (at most 200 atoms, 6 faces) on 16 vCPUs (AMD EPYC), summing to 20 min.", "r²SCAN relaxation in a fixed cell, 8 runs (spin-polarised, cell with vacuum): from 50 s (60 atoms, 9 k-points, 7 steps) to 4.9 min (100 atoms, 25 k-points, 7 steps) on 16 vCPUs (AMD EPYC), summing to 15 min.", "r²SCAN single point, 15 runs (spin-polarised): from 9 s (20 atoms, 54 k-points) to 9.7 min (100 atoms, 64 k-points, cell with vacuum) on 16 vCPUs (AMD EPYC), summing to 28 min.", "r²SCAN single point with band energies, 3 runs (spin-polarised, cell with vacuum): from 3.2 min (100 atoms, 9 k-points, bands at 20 k-points) to 10 min (100 atoms, 64 k-points, bands at 20 k-points) on 16 vCPUs (AMD EPYC), summing to 19 min.", "r²SCAN single point with band energies (20 atoms, 30 k-points, bands at 1 k-point, spin-polarised): 12 s on 4 vCPUs (AMD EPYC).", "HSE06 single point with band energies (20 atoms, 30 k-points, bands at 6 k-points, spin-polarised): 63 s on 16 vCPUs (Intel Xeon).", "HSE06 single point, 3 runs (spin-polarised, cell with vacuum): from 2.6 min (60 atoms, 4 k-points) to 10 min (60 atoms, 9 k-points) on 16 vCPUs (AMD EPYC), summing to 19 min.", "Together these used 27 vCPU-hours.", "These runs were for 4 cuts of its faces together."]}}